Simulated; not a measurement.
{"material": "amorphous SiO₂/largely crystalline HfO₂ with an oxide layer of 75% La and 25% Ba", "family": "dipole layers between amorphous silica and largely crystalline hafnia", "design": {"dopant": "La", "codopant": "Ba", "share": 25}, "added_cations_1e14_per_cm2": {"Ba": 1.81, "La": 5.44}, "method": "Learned potentials made this structure. NEP89 quenched the two films, and PET-MAD relaxed them, and then, with every mass set to 25 u, melted the middle of the stack at 5000 K, held it at 3200 K for 4.5 ps, cooled it to 1400 K in 9 ps and then to 100 K, and relaxed it. r²SCAN at 500 eV (PAW, Γ point, dipole correction) then relaxed it for up to 12 steps, towards 0.12 eV/Å. Atoms tagged 0 stayed where the potentials put them, and those tagged 2 moved as one body. The undoped stacks' and crystalline oxides' values were calculated beforehand in the DFT code, with the same PAW files. A threshold shift is the vacuum step of a blank, which is the same stack with a layer of HfO₂, less this stack's.", "check_against_measurements": "This method missed its check: for six elements, differences between mean shifts were 0.32 V off, where 0.25 was allowed and predicting no change gives 0.44. That supports a large change's direction, and not its size. The other quantities are unchecked. No measured shift was compared for Ba.", "limits": "There is no silicon channel, gate metal or fixed charge, and the layer was put at the interface by hand. The potentials have no explicit long-range electrostatics. PET-MAD's energies favour large dipoles more than r²SCAN's do, so it probably exaggerates differences between layers. The slab's free faces can set its gap. The melt's height is fixed by an assumed volume for each oxide, which the added thickness mostly repeats.", "note": "This is one small glass. Its step scatters from glass to glass by 0.6 to 1.2 V, depending on the layer, so only the mean of many is a prediction. A state's shares are as the DFT code divides it among the atoms, and another division would give other shares.", "zero_of_the_shifts": "The blank only adds HfO₂ to HfO₂, which should shift nothing, yet its vacuum step lies 0.26 ± 0.05 V from that of the stack with no layer, for an unknown cause. So the zero of these shifts is unsure by about that much, and those from the blank were mostly more negative than the measured ones.", "threshold_shift_of_all_cells_V": {"mean": -0.888, "standard_error": 0.074, "cells": 128, "mean_from_the_stack_with_no_layer": -0.624}, "r2SCAN": {"vacuum_step_hafnia_less_silica_eV": -0.743, "slab_gap_eV": 4.29, "highest_filled_state_shares": {"Si": 0.0, "O": 0.93, "Hf": 0.02, "Ba": 0.0, "La": 0.05}, "lowest_empty_state_shares": {"Si": 0.01, "O": 0.38, "Hf": 0.28, "Ba": 0.02, "La": 0.31}, "threshold_shift_V": -0.675, "largest_force_left_eV_per_angstrom": 0.084, "dopants": {"Ba": {"effective_coordination_number": 5.92, "oxygen_bond_angstrom": 2.707, "share_of_its_oxygens_on_Si": 0.45, "share_of_its_oxygens_on_Hf": 0.55}, "La": {"effective_coordination_number": 5.37, "oxygen_bond_angstrom": 2.427, "share_of_its_oxygens_on_Si": 0.62, "share_of_its_oxygens_on_Hf": 0.38}}, "Si_O_Si_bridges": 42, "oxygens_on_one_Si": 12, "O_O_bonds": 0}, "structure_from_the_learned_potentials": {"cell_angstrom": [10.5, 10.5, 29.0], "elements": "Si O O Si Si Si Si O O Si Si O Si O O O O O O Si O O Si O O O O Si O Si O Si O O O O O O Si O O O Si O Si O Si Si O Si O Si Si O O Si O O O O O O O Si O Si O O O O O O O O O Hf Hf Hf O O O Hf O Hf O Hf O Hf Hf Hf O O O Hf O O Hf Hf O O Hf Hf O O O Hf O O Hf O O Hf O O O O O Hf Hf O O Hf O O Hf O O Hf Hf O O O O O O O O O O O Hf O O O O Ba La O O O O O La O O La La La O O Ba O La", "tags": "0001100000110101011101100110010111110111010011111000110111100100101010101212122222122221221121121121212111221112112121221122122221112112112111221111111111111111111", "positions_angstrom": [[0.76, 0.581, 5.771], [4.452, 4.374, 7.937], [8.65, 3.185, 6.66], [3.402, 3.518, 12.092], [9.494, 5.399, 10.137], [4.683, 7.5, 6.47], [5.706, 1.906, 5.863], [0.191, 9.733, 6.477], [2.17, 0.05, 5.118], [8.631, 1.666, 6.071], [5.008, 8.185, 8.964], [4.244, 7.734, 10.315], [9.533, 9.768, 7.62], [8.863, 0.662, 12.913], [4.379, 6.017, 5.857], [0.351, 5.457, 11.031], [1.183, 1.844, 6.696], [0.08, 2.888, 14.439], [8.397, 5.007, 11.301], [5.287, 10.078, 12.972], [5.341, 3.475, 5.598], [5.468, 9.752, 8.946], [7.778, 4.652, 12.788], [3.704, 10.429, 7.373], [3.813, 7.754, 7.826], [2.942, 1.969, 11.966], [8.934, 6.82, 9.66], [9.352, 4.511, 7.264], [2.787, 3.875, 5.96], [1.288, 5.721, 12.334], [4.206, 8.718, 5.48], [7.589, 1.58, 13.305], [10.21, 9.906, 9.087], [6.131, 8.725, 12.802], [6.228, 0.913, 12.712], [4.125, 10.157, 11.796], [7.197, 1.58, 5.32], [1.932, 0.19, 10.336], [3.24, 4.359, 9.08], [6.544, 5.733, 12.772], [8.646, 0.603, 7.313], [3.791, 3.978, 10.564], [1.56, 3.396, 6.907], [2.054, 3.38, 8.453], [2.704, 7.129, 10.283], [2.43, 6.765, 11.824], [0.794, 9.556, 10.229], [0.926, 1.649, 14.962], [1.571, 8.191, 9.833], [7.62, 7.162, 7.619], [9.89, 1.242, 5.078], [4.726, 0.668, 8.403], [3.288, 0.761, 10.977], [4.436, 3.657, 13.305], [8.622, 8.436, 7.616], [10.01, 10.004, 13.124], [6.475, 7.322, 9.035], [4.136, 1.364, 9.706], [7.558, 3.061, 12.677], [9.582, 4.357, 8.86], [0.354, 4.46, 6.628], [0.033, 9.496, 11.661], [4.675, 0.869, 5.143], [4.265, 4.461, 6.312], [4.652, 10.357, 14.422], [3.661, 10.243, 5.748], [2.628, 5.85, 9.284], [8.454, 5.859, 7.035], [0.762, 6.173, 13.765], [5.608, 1.663, 7.48], [8.579, 5.031, 14.127], [6.298, 7.531, 6.732], [2.248, 4.89, 20.023], [6.476, 1.36, 23.92], [4.691, 2.845, 18.24], [5.038, 1.359, 22.394], [5.996, 1.317, 18.785], [10.294, 4.855, 22.39], [6.151, 10.108, 22.108], [8.921, 4.854, 23.858], [3.625, 6.615, 21.915], [10.288, 1.359, 22.392], [0.428, 4.979, 16.454], [5.036, 8.361, 22.4], [3.623, 10.112, 21.912], [7.624, 10.108, 23.492], [8.883, 3.099, 21.907], [3.491, 6.576, 19.719], [7.626, 6.607, 23.493], [7.627, 3.104, 23.49], [7.419, 1.74, 14.924], [2.26, 8.319, 19.979], [3.665, 8.364, 23.872], [0.786, 4.9, 18.537], [9.995, 4.838, 20.259], [8.877, 6.609, 21.908], [3.318, 10.059, 19.773], [8.612, 10.1, 19.827], [1.224, 8.36, 23.919], [9.883, 3.159, 18.284], [2.374, 6.609, 23.497], [8.558, 3.129, 19.779], [6.16, 3.108, 22.099], [7.224, 10.264, 18.252], [9.922, 10.1, 18.363], [3.332, 3.137, 19.769], [0.91, 3.107, 22.099], [6.482, 4.855, 23.92], [0.773, 1.356, 18.493], [4.694, 10.158, 18.187], [5.016, 6.593, 18.2], [2.376, 3.107, 23.494], [1.915, 3.157, 18.196], [10.004, 1.375, 20.195], [0.903, 6.609, 22.106], [4.774, 8.381, 20.184], [0.901, 10.11, 22.106], [8.664, 6.542, 19.856], [2.372, 10.11, 23.496], [8.917, 8.359, 23.863], [1.951, 10.084, 18.164], [5.964, 8.486, 18.303], [3.667, 1.36, 23.869], [3.632, 3.106, 21.911], [5.922, 4.617, 18.012], [6.152, 6.61, 22.109], [1.23, 4.856, 23.92], [10.288, 8.36, 22.392], [5.043, 4.856, 22.396], [2.036, 6.592, 18.181], [7.469, 1.39, 20.182], [9.982, 8.366, 20.271], [8.873, 10.11, 21.906], [4.764, 4.786, 20.105], [4.738, 1.303, 20.325], [6.477, 8.358, 23.923], [2.248, 1.346, 19.96], [7.501, 8.176, 19.595], [1.224, 1.362, 23.921], [7.346, 5.269, 16.72], [0.743, 8.336, 18.517], [2.515, 1.975, 15.141], [3.67, 4.858, 23.865], [8.917, 1.354, 23.865], [7.224, 2.824, 18.041], [2.706, 9.118, 15.593], [8.937, 3.458, 16.059], [9.363, 8.732, 13.865], [6.636, 8.18, 16.464], [2.092, 4.329, 12.634], [3.568, 6.712, 15.09], [0.274, 1.284, 16.433], [4.827, 2.208, 15.046], [4.869, 4.374, 16.145], [9.882, 6.618, 18.302], [5.778, 6.402, 15.114], [7.327, 7.418, 11.385], [9.726, 6.777, 15.457], [0.697, 0.23, 14.033], [7.473, 4.929, 19.56], [8.607, 10.05, 16.101], [0.417, 8.356, 16.491], [2.433, 4.799, 15.243]]}, "structure_after_r2SCAN": {"cell_angstrom": [10.5, 10.5, 29.0], "elements": "Si O O Si Si Si Si O O Si Si O Si O O O O O O Si O O Si O O O O Si O Si O Si O O O O O O Si O O O Si O Si O Si Si O Si O Si Si O O Si O O O O O O O Si O Si O O O O O O O O O Hf Hf Hf O O O Hf O Hf O Hf O Hf Hf Hf O O O Hf O O Hf Hf O O Hf Hf O O O Hf O O Hf O O Hf O O O O O Hf Hf O O Hf O O Hf O O Hf Hf O O O O O O O O O O O Hf O O O O Ba La O O O O O La O O La La La O O Ba O La", "tags": "0001100000110101011101100110010111110111010011111000110111100100101010101212122222122221221121121121212111221112112121221122122221112112112111221111111111111111111", "positions_angstrom": [[0.76, 0.581, 5.771], [4.452, 4.374, 7.937], [8.65, 3.185, 6.66], [3.357, 3.488, 12.053], [9.454, 5.374, 10.107], [4.683, 7.5, 6.47], [5.706, 1.906, 5.863], [0.191, 9.733, 6.477], [2.17, 0.05, 5.118], [8.631, 1.666, 6.071], [5.02, 8.175, 8.961], [4.272, 7.663, 10.299], [9.533, 9.768, 7.62], [8.475, 0.256, 12.49], [4.379, 6.017, 5.857], [0.339, 5.545, 10.909], [1.183, 1.844, 6.696], [-0.443, 2.344, 14.044], [8.459, 4.793, 11.251], [4.949, 9.761, 12.794], [5.341, 3.475, 5.598], [5.462, 9.752, 8.944], [7.524, 4.279, 12.476], [3.704, 10.429, 7.373], [3.813, 7.754, 7.826], [2.998, 1.902, 12.008], [8.806, 6.752, 9.632], [9.352, 4.511, 7.264], [2.787, 3.875, 5.96], [1.208, 5.698, 12.258], [4.206, 8.718, 5.48], [7.227, 1.23, 12.9], [10.194, 9.915, 9.055], [5.746, 8.385, 12.704], [5.87, 0.548, 12.326], [3.711, 9.901, 11.707], [7.197, 1.58, 5.32], [1.665, 0.313, 10.406], [3.24, 4.354, 9.075], [6.318, 5.379, 12.385], [8.646, 0.603, 7.313], [3.793, 3.919, 10.54], [1.56, 3.396, 6.907], [2.054, 3.38, 8.453], [2.718, 7.131, 10.279], [2.357, 6.788, 11.822], [0.757, 9.504, 10.17], [0.45, 1.19, 14.655], [1.693, 8.261, 9.737], [7.62, 7.162, 7.619], [9.89, 1.242, 5.078], [4.726, 0.668, 8.403], [3.124, 0.701, 10.95], [4.326, 3.641, 13.319], [8.622, 8.436, 7.616], [9.592, 9.593, 12.793], [6.474, 7.329, 9.011], [4.021, 1.272, 9.7], [7.277, 2.696, 12.213], [9.582, 4.357, 8.86], [0.354, 4.46, 6.628], [-0.112, 9.119, 11.472], [4.675, 0.869, 5.143], [4.265, 4.461, 6.312], [4.384, 10.054, 14.275], [3.661, 10.243, 5.748], [2.631, 5.837, 9.301], [8.454, 5.859, 7.035], [0.518, 6.021, 13.656], [5.608, 1.663, 7.48], [8.118, 4.543, 13.947], [6.298, 7.531, 6.732], [1.806, 4.27, 19.666], [5.999, 0.719, 23.534], [4.232, 2.16, 17.809], [4.561, 0.718, 22.008], [5.55, 0.671, 18.413], [9.817, 4.213, 22.004], [5.673, 9.467, 21.721], [8.444, 4.212, 23.472], [3.148, 5.973, 21.528], [9.811, 0.717, 22.005], [-0.099, 4.396, 16.157], [4.559, 7.719, 22.014], [3.146, 9.471, 21.526], [7.146, 9.466, 23.106], [8.406, 2.458, 21.52], [3.046, 5.959, 19.323], [7.149, 5.965, 23.106], [7.15, 2.462, 23.104], [7.017, 1.341, 14.513], [1.811, 7.671, 19.557], [3.188, 7.723, 23.486], [0.322, 4.26, 18.221], [9.534, 4.24, 19.893], [8.399, 5.968, 21.521], [2.888, 9.424, 19.376], [8.166, 9.468, 19.441], [0.747, 7.718, 23.533], [9.44, 2.546, 17.984], [1.896, 5.968, 23.11], [8.074, 2.495, 19.425], [5.682, 2.466, 21.713], [6.798, 9.651, 17.859], [9.478, 9.476, 17.968], [2.878, 2.49, 19.373], [0.433, 2.465, 21.713], [6.005, 4.214, 23.534], [0.315, 0.736, 18.146], [4.269, 9.506, 17.8], [4.614, 6.004, 17.887], [1.898, 2.465, 23.107], [1.464, 2.548, 17.839], [9.532, 0.724, 19.822], [0.426, 5.967, 21.72], [4.316, 7.768, 19.811], [0.424, 9.468, 21.72], [8.205, 5.929, 19.484], [1.894, 9.469, 23.11], [8.44, 7.717, 23.476], [1.515, 9.484, 17.782], [5.562, 7.855, 17.893], [3.189, 0.718, 23.482], [3.155, 2.464, 21.524], [5.457, 4.015, 17.72], [5.674, 5.968, 21.722], [0.753, 4.215, 23.533], [9.81, 7.718, 22.006], [4.566, 4.215, 22.009], [1.629, 5.908, 17.74], [6.998, 0.744, 19.824], [9.532, 7.749, 19.886], [8.396, 9.468, 21.519], [4.317, 4.121, 19.695], [4.268, 0.666, 19.931], [6.0, 7.717, 23.536], [1.787, 0.717, 19.591], [7.047, 7.559, 19.23], [0.747, 0.721, 23.534], [6.881, 4.643, 16.43], [0.302, 7.745, 18.129], [2.035, 1.497, 14.833], [3.193, 4.216, 23.478], [8.44, 0.712, 23.479], [6.765, 2.203, 17.705], [2.227, 8.681, 15.086], [8.497, 2.876, 15.762], [8.804, 8.291, 13.347], [6.441, 7.498, 16.138], [1.993, 4.276, 12.5], [3.282, 6.395, 14.888], [-0.217, 0.807, 16.113], [4.323, 1.817, 14.888], [4.298, 3.959, 15.992], [9.44, 6.04, 17.932], [5.418, 5.756, 14.739], [7.269, 7.28, 11.435], [9.18, 6.238, 15.314], [0.207, -0.276, 13.82], [7.026, 4.313, 19.239], [8.111, 9.559, 15.682], [0.003, 7.804, 16.12], [2.046, 4.592, 15.191]]}, "run_times": ["melt and quench of 2 cells with the learned potential PET-MAD, 64 runs (163 atoms): 2,052 to 6,384 s each on 4 vCPUs (AMD EPYC, Intel Xeon).", "r²SCAN relaxation, 128 runs (163 atoms): 150 to 1,364 s each on 16 vCPUs (AMD EPYC, Intel Xeon).", "HSE06 single point, 4 runs (163 atoms): 572 to 714 s each on 16 vCPUs (AMD EPYC)."]}